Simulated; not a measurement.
{"formula": "La3Ir2Cu3", "space_group": "Cmcm", "property": "relaxed structure and formation energy", "method": {"name": "r²SCAN", "program": "our DFT code", "known_error": "On alloys and other crystals with few anions or none in our tests, it missed measured formation enthalpies by 0.05 eV per atom and volumes by 1.5% on average. Its competing phases and elements may have used any of our builds. Put on one zero, their energies agreed within 0.13 meV per atom in nine of ten, but about one magnetic run in fifty ended in another state."}, "notes": ["A learned potential took the relaxation's first steps, and DFT finished it. No distortion of lower symmetry was looked for, except any that an order of spins or orbitals brings, so the crystal may be unstable against one.", "The values with spin–orbit coupling rest on a further run, with no atom moved. All the others leave it out. In our tests on six compounds, our DFT code and VASP differed by 0.01 eV per atom on average in the coupling's effect on the formation energy.", "The hull is built from a list of measured and predicted phases of these elements, in the same method. Most of those were relaxed by a learned potential and then loosely by DFT, which in a few left the potential's cell as it was.", "In our tests the cohesive energies of 22 transition metals missed by 0.4 eV per atom on average, and a compound carries its elements' errors in proportion.", "The states at the Fermi level are averaged over about 0.1 eV.", "A label such as La1 counts that element's sites, in the structure's order.", "The formation energy is relative to double hcp La, fcc Ir and fcc Cu.", "Our list of phases has no other structure of this formula, so none was compared."], "structure": {"cell": {"a": 4.202, "b": 10.749, "c": 15.848}, "sites": [["La", "4c", 0, 0.0932, 0.25], ["La", "8f", 0, 0.3618, 0.0842], ["Ir", "8f", 0, 0.3331, 0.6187], ["Cu", "4c", 0, 0.8009, 0.25], ["Cu", "8f", 0, 0.0754, 0.0558]], "relaxed_in": "r²SCAN", "before_relaxation": {"source": "a calculated one from the Alexandria database", "space_group": "Cmcm", "cell": {"a": 4.211, "b": 10.832, "c": 15.893}, "sites": [["La", "4c", 0, 0.0976, 0.25], ["La", "8f", 0, 0.3633, 0.0839], ["Ir", "8f", 0, 0.3286, 0.6189], ["Cu", "4c", 0, 0.8087, 0.25], ["Cu", "8f", 0, 0.0764, 0.0558]]}}, "values": {"formation_energy_eV_per_atom": -0.439, "energy_above_hull_meV_per_atom": 49, "cohesive_energy_eV_per_atom": 5.15, "band_gap_eV": 0.0, "states_at_fermi_level_per_eV_per_atom": 0.57, "unenhanced_sommerfeld_coefficient_mJ_per_K2_per_mol_of_atoms": 1.34, "density_g_per_cm3": 9.2, "volume_Å3_per_atom": 22.37, "magnetic_order": "none", "formation_energy_with_spin_orbit_eV_per_atom": -0.427, "band_gap_with_spin_orbit_eV": 0.0, "states_at_fermi_level_with_spin_orbit_per_eV_per_atom": 0.54, "dimensions_of_bonding": 3, "is_polar": false, "nearest_neighbours_Å": {"Cu–Cu": 2.4, "Ir–Cu": 2.52, "La–Ir": 3.02}, "neighbours": {"La1": "4 Ir at 3.06 Å, 5 Cu (2 at 3.07, 2 at 3.08 and 1 at 3.14 Å) and 2 La at 3.90 Å", "La2": "4 Ir (2 at 3.02, 1 at 3.23 and 1 at 3.32 Å), 7 Cu at 3.11 to 3.43 Å and 2 La at 3.90 and 3.99 Å", "Ir": "3 Cu (2 at 2.52 and 1 at 2.53 Å) and 6 La at 3.02 to 3.32 Å", "Cu1": "2 Ir at 2.53 Å (111° apart) and 7 La (2 at 3.07, 1 at 3.14 and 4 at 3.43 Å)", "Cu2": "1 Cu at 2.40 Å, 2 Ir at 2.52 Å and 6 La at 3.08 to 3.14 Å"}, "lowest_mixture_of_other_formulas": [{"formula": "LaCu5", "space_group": "P6/mmm", "share_of_atoms": 0.45, "formation_energy_eV_per_atom": -0.137, "structure_is_from": "the Materials Project"}, {"formula": "La4Ir3", "space_group": "I-43d", "share_of_atoms": 0.35, "formation_energy_eV_per_atom": -0.76, "structure_is_by_analogy": true}, {"formula": "LaIr", "space_group": "P6_3/mmc", "share_of_atoms": 0.2, "formation_energy_eV_per_atom": -0.8, "structure_is_from": "Alexandria"}], "energy_above_that_mixture_meV_per_atom": 49}, "notes_on_the_results": {"notes": ["No lower state came from starting with parallel or opposed spins."]}, "run_times": {"relaxation_and_ground_state": ["The learned potential PET-MAD, first guess at the structure, which DFT may not use (16 atoms): 17 s on 4 vCPUs (AMD EPYC).", "Our DFT code, r²SCAN single point, 2 runs (16 atoms): 30 s (120 k-points, light settings) and 41 s (40 k-points, spin-polarised) on 4 vCPUs (Intel Xeon).", "Our DFT code, r²SCAN single point, 9 runs: from 11 s (16 atoms, 120 k-points, spin-polarised, light settings) to 50 s (32 atoms, 60 k-points, spin-polarised, light settings) on 16 vCPUs, summing to 3.5 min.", "Our DFT code, r²SCAN relaxation (16 atoms, 120 k-points, 5 steps): 14 s on 16 vCPUs (AMD EPYC).", "Our DFT code, r²SCAN single point with band energies (16 atoms, 120 k-points, bands at 130 k-points): 26 s on 16 vCPUs (AMD EPYC).", "Our DFT code, r²SCAN single point with density of states (16 atoms, 54 k-points, 432-point k-mesh for the density of states): 13 s on 16 vCPUs (AMD EPYC).", "Our DFT code, r²SCAN+SOC single point with density of states (16 atoms, 54 k-points, 432-point k-mesh for the density of states): 58 s on 16 vCPUs (AMD EPYC).", "Together these used 92 vCPU-minutes."]}}